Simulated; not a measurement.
{"formula": "Ba3SrAl8", "space_group": "R3m", "property": "plasma frequency and Fermi velocity", "method": {"name": "r²SCAN", "program": "The DFT code and BoltzTraP2 26.3.1", "known_error": "In our tests on 28 metals, its plasma frequencies missed the measured ones by 13% in the median and were mostly too high, most of all in the magnets Fe and FeSn, at 1.7 and 2.6 times the measured."}, "notes": ["BoltzTraP2 interpolated the bands from 512 irreducible k-points. The sums over the Fermi surface are at 300 K, without spin–orbit coupling. The plasma frequency is Drude's, unscreened. All electrons are taken to have one mean free path λ, which isn't calculated. Correlations that make electrons heavier are left out."], "values": {"plasma_frequency_eV": 4.55, "rms_fermi_velocity_1e5_m_per_s": 6.37, "resistivity_times_mean_free_path_1e-16_ohm_m2": 15.8, "lowest_plasma_frequency_eV": 4.32, "highest_plasma_frequency_eV": 4.67, "resistivity_times_mean_free_path_along_best_axis_1e-16_ohm_m2": 15.1, "resistivity_times_mean_free_path_along_worst_axis_1e-16_ohm_m2": 17.6}, "structure": {"cell": {"a": 5.968, "c": 29.308}, "sites": [["Ba", "3a", 0, 0, 0], ["Ba", "3a", 0, 0, 0.125], ["Ba", "3a", 0, 0, 0.4996], ["Sr", "3a", 0, 0, 0.6249], ["Al", "3a", 0, 0, 0.3129], ["Al", "3a", 0, 0, 0.8117], ["Al", "9b", 0.1665, 0.8335, 0.8968], ["Al", "9b", 0.1668, 0.8332, 0.3946]], "relaxed_in": "r²SCAN", "starting_structure": "a calculated one from the Alexandria database"}, "ground_state": {"method": "r²SCAN", "program": "dft", "energy_above_hull_meV_per_atom": 55, "magnetic_order": "none"}, "notes_on_the_results": {"notes": ["The plasma frequency is 4.67 eV in the ab plane and 4.32 along c, with a root mean square of 4.55. On their own k-mesh, these sums have 0.49 states per eV and atom at the Fermi level.", "The resistivity times λ is 15.1 × 10⁻¹⁶ Ω m² in the ab plane and 17.6 along c, with a harmonic mean of 15.8."]}, "run_times": {"this_property": ["r²SCAN single point with band energies, 7 runs (12 atoms, 196 k-points): from 11 s (bands at 35 k-points) to 21 s (bands at 320 k-points) on 16 vCPUs (AMD EPYC), summing to 2.0 min.", "BoltzTraP2, band interpolation and Boltzmann transport, 4 runs (12 atoms, 7 bands): from 5 s (35 irreducible k-points) to 6 s (512 irreducible k-points) on 4 vCPUs (Intel Xeon), summing to 22 s.", "Together these used 33 vCPU-minutes."]}}